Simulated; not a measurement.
{"formula": "TbB2", "space_group": "P6/mmm", "property": "relaxed structure and ground state", "method": {"name": "B3LYP", "program": "our DFT code", "in_general": "The crystal is relaxed with density functional theory in our DFT code, a plane-wave PAW code, using B3LYP, a hybrid functional that was fitted to molecules, with a fifth of exact exchange, with spin. DFT starts from a learned potential's guess (PET-MAD or PET-OMat) where that lies near the starting structure, and from the starting structure too where the guess goes far. A few collinear magnetic orders are tried wherever a moment survives, and the relaxation keeps the starting symmetry unless such an order lowers it. All this is at 0 K, for perfectly ordered crystals, without zero-point energy, spin–orbit coupling, a Hubbard U or long-range dispersion forces. Here r²SCAN relaxes each crystal first and searches its magnetic orders. B3LYP then relaxes it again on a coarser k-mesh, and its energy is corrected to the usual mesh by the change that r²SCAN shows between the two. In HSE06, where we tested it, that leaves an error of about 2 meV per atom in an insulator, and up to 20 in a metal. Where both functionals give a crystal no moments and a gap of over 0.15 eV, and r²SCAN shows that the coarser mesh displaces its structure, that is corrected in the same way.", "caveats": ["Holding 4f in the core can leave false steps in formation energy against La and Lu, which keep it in the valence. We haven't measured them in B3LYP. A frozen 4f shell overstates the lanthanides' contraction. In our r²SCAN tests against measured cells, insulators' volumes were typically 2% too large with Pr or Nd and 1 to 2% too small with Dy to Tm, against 0.5% too large with Y, La or Lu.", "Our PAW files hold the 4f electrons of Tb in the core, as those of a trivalent ion, so its 4f moments and levels are left out unless a method treats that shell by name."]}, "notes": ["Tb is calculated as trivalent, with its 4f electrons held in the core, so their moment and levels are left out. Its PAW file is pslibrary's, regenerated by Quantum ESPRESSO 7.5's atomic code with an added f projector that was set by agreement with VASP.", "Holding 4f in the core can leave false steps in formation energy against La and Lu, which keep it in the valence. We haven't measured them in B3LYP. A frozen 4f shell overstates the lanthanides' contraction. In our r²SCAN tests against measured cells, insulators' volumes were typically 2% too large with Pr or Nd and 1 to 2% too small with Dy to Tm, against 0.5% too large with Y, La or Lu.", "B3LYP began from r²SCAN's result, and ran on a coarser k-mesh. Its energy is corrected to the usual mesh by the change that r²SCAN shows between the two, which in a metal leaves it uncertain by 5 to 20 meV per atom."], "structure": {"cell": {"a": 3.316, "c": 3.932}, "sites": [["Tb", "1a", 0, 0, 0], ["B", "2d", "1/3", "2/3", 0.5]], "relaxed_in": "B3LYP", "starting_structure": "a measured one from the Crystallography Open Database", "before_relaxation": {"space_group": "P6/mmm", "cell": {"a": 3.296, "c": 3.889}, "sites": [["Tb", "1a", 0, 0, 0], ["B", "2d", "1/3", "2/3", 0.5]]}}, "values": {"volume_Å3_per_atom": 12.48, "density_g_per_cm3": 8.01, "formation_energy_eV_per_atom": -0.522, "band_gap_eV": 0.0, "magnetic_order_without_4f_moments": "none"}, "measured": ["Measured at an unlisted temperature: a = 3.296 Å and c = 3.889 Å (High Temperatures-High Pressures 22, 453, 1990; COD 1510844). The relaxed volume is 2.3% larger."], "notes_on_the_results": {"notes": ["Relaxed TbB₂: space group P6/mmm, 3 atoms in the primitive cell, 12.48 Å³ per atom, 8.01 g/cm³", "Neighbours: Tb has 12 B at 2.74 Å and 6 Tb at 3.32 Å. B has 3 B at 1.91 Å and 6 Tb at 2.74 Å.", "Formation energy: −0.522 eV per atom, from hcp Tb (space group P6_3/mmc, with weak ferromagnetic 5d moments in B3LYP) and α-rhombohedral B (space group R-3m).", "Magnetism: no moments. Tb's 4f moment is left out, since its 4f electrons are held in the core. No lower state with moments came from a search in r²SCAN.", "r²SCAN had relaxed the crystal to 12.29 Å³ per atom.", "Band gap (B3LYP): none, so it is a metal."]}, "run_times": {"this_calculation": ["Our DFT code, r²SCAN single point, 6 runs (3 atoms): from 3 s (294 k-points, spin-polarised) to 5 s (6,800 k-points) on 4 vCPUs (AMD EPYC), summing to 21 s.", "Our DFT code, r²SCAN relaxation, 2 runs (3 atoms, 6 steps): 5 s (1,210 k-points) and 8 s (6,800 k-points) on 4 vCPUs (AMD EPYC).", "Our DFT code, B3LYP relaxation (3 atoms, 800 k-points, 6 steps): 3.5 min on 16 vCPUs (AMD EPYC).", "Together these used 58 vCPU-minutes."]}}